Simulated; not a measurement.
{"formula": "Gd2ThMg", "space_group": "P4/mmm", "property": "optical response and colour of a metal", "method": {"name": "r²SCAN", "program": "dft", "known_error": "In our tests on 21 metals, its reflectance near 633 nm missed the measured one by 4 percentage points in the median, but by 19 to 28 in copper, TiN and AuAl₂, and in an earlier test by 38 in VN."}, "notes": ["The spectrum is that of independent particles, without local fields or spin–orbit coupling. The free electrons' damping isn't calculated, but taken as 0.1 eV. The transitions between bands are smeared by 0.1 eV, and their lifetimes, which would smooth peaks and dips, are left out.", "A reflectance is a flat surface's at normal incidence, and the colour is that of its mirror reflection in daylight. They and ε are means over polarisations. The film is free-standing and has that mean ε, and the sunlight is AM1.5G. The sphere is far smaller than the wavelength, and a value for a range is a mean over photon energy.", "The lowest plasmon is taken as the first energy at which ε₁ rises through zero with an ε₂ under 2, or under 5 if that zero is sharp. The strongest peak of energy loss can lie far higher. Over 8 eV ε₁ often grazes zero, so the plasmon can be many eV wide, and another zero could have counted. Its energy hasn't been tested against measurement.", "The remaining notes are on the crystal's structure and ground state.", "r²SCAN can choose the wrong magnetic order in a metal."], "caution": "Some of these results are doubtful; see the notes after them.", "values": {"unscreened_plasma_energy_of_free_electrons_eV": 3.06, "polarisation_of_plasmon_and_onset": "across c", "lowest_plasmon_eV": 11.76, "interband_onset_eV": null, "reflectance_percent": {"450 nm": 62, "550 nm": 62, "633 nm": 62, "650 nm": 62}, "permittivity_at_633_nm": {"ε1": -6.9, "ε2": 23}, "interband_ε2": {"0.5 eV": 96, "0.75 eV": 82, "1 eV": 52, "1.25 eV": 36, "1.5 eV": 29, "2 eV": 23, "3 eV": 12, "5 eV": 4.9}, "plasmonic_quality_−ε1/ε2_at_633_nm": 0.3, "colour_CIELAB": {"L*": 83, "a*": 0, "b*": 0, "C*": 1}, "sunlight_absorbed_by_an_opaque_piece_percent": 34, "daylight_through_a_10_nm_film_percent": 20, "width_of_hyperbolic_range_eV": null, "absorption_of_a_small_sphere_in_water_um2_per_um3": {"400 to 700 nm": 15, "700 to 1350 nm": 4.2}, "mean_interband_ε2_from_800_to_2500_nm": 57}, "structure": {"cell": {"a": 3.61, "c": 9.227}, "sites": [["Gd", "2g", 0, 0, 0.2617], ["Th", "1c", 0.5, 0.5, 0], ["Mg", "1d", 0.5, 0.5, 0.5]], "relaxed_in": "r²SCAN", "starting_structure": "a calculated one from the Alexandria database"}, "ground_state": {"method": "r²SCAN", "program": "dft", "energy_above_hull_meV_per_atom": 18, "magnetic_order": "antiferromagnetic"}, "notes_on_the_results": {"notes": ["The free electrons' plasma energy is 3.06 eV (3.3 across c and 2.4 along c). The plasmon is given for light polarised across c, where the crystal conducts best. With the transitions between bands, the lowest plasmon lies at 11.76 eV, where that polarisation's ε₁ rises through zero and ε₂, with the free electrons' part, is 0.47.", "For light polarised across c, the ε₂ of the transitions between bands is already over 1 at 0.3 eV, the lowest energy that is looked at, so no onset is given. A clear window, in which it stays under 1 just above the plasmon, is looked for only where the plasmon lies under 5 eV.", "At 633 nm, depending on the polarisation, the reflectance runs from 61 to 65%, a contrast of 5 points by the unrounded values.", "The absorption of a small sphere of it in water has no strong, clear peak between 0.5 and 5 eV, but rises to 109 μm² per μm³ by 5 eV. The sphere's plasmon needs ε₁ near −3.5 and a small ε₂.", "From 0.3 eV, the lowest energy that is looked at, to 0.68 eV, ε₁ is negative for one polarisation and positive for another. But to count as hyperbolic it has to be larger in size than ε₂ in both, and no such range is 0.05 eV wide. Within that stretch it comes nearest at 0.47 eV, where ε is −5.1 + 108i across c and 26 + 102i along c.", "These are the figures of the magnetic order that is given, and can change much with that order. The plasma energy and colour can be far off if the moments are false. Its magnetic order, with its orbitals, has less symmetry than the structure, and so adds to any difference between polarisations. Domains, or warmth, would average that part out. r²SCAN misplaces the f levels of Gd, so the transitions from or to them are unreliable.", "The order of its spins splits polarisations that the structure makes alike, so its contrast between polarisations and any hyperbolic range may owe something to that order, and aren't given as values.", "The remaining notes are on the crystal's structure and ground state.", "In its magnetic order, a distortion strains the crystal by up to 0.3%, which is averaged out in the structure that is given."]}, "run_times": {"this_property": ["r²SCAN single point with independent-particle optics (8 atoms, 1,024 k-points, 512-point k-mesh for the optics, 198 bands, k·p interpolation between the k-points, spin-polarised): 5.6 min on 16 vCPUs (Intel Xeon)."]}}